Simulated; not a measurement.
{"formula": "Cd2GeSiP4", "space_group": "I-4", "property": "refractive index and optical absorption", "method": {"name": "r²SCAN by independent particles, moved to HSE06's gap, without excitons, local fields, phonons or spin–orbit coupling", "program": "dft", "known_error": "In our tests on 54 crystals with direct gaps over 1.2 eV, it missed the refractive index measured below the gap by 3% on average, while Abbe numbers were about a quarter too high, and absorption near the edge was often only half the measured."}, "notes": ["The onsets share the error of HSE06's gap. In our tests on 150 semiconductors to which it gave 1 to 4 eV, HSE06 missed the measured gap by 0.3 eV on average, and was up to about 1 eV too narrow in ionic ones.", "The remaining notes are on the crystal's structure and ground state.", "The gap in r²SCAN is typically 20 to 30% too narrow, by our tests."], "caution": "Some of these results are doubtful; see the notes after them.", "values": {"refractive_index_at_long_wavelengths": 3.11, "electronic_permittivity": 9.65, "refractive_index_at_589_nm": 3.58, "refractive_index_at_589_nm_by_polarisation": {"across c": 3.56, "along c": 3.62}, "birefringence_at_long_wavelengths": 0.015, "birefringence_at_589_nm": 0.063, "abbe_number": null, "onset_of_direct_absorption_at_1_per_μm_eV": 2.35, "onset_above_band_gap_eV": 0.28, "onset_of_direct_absorption_at_10_per_μm_eV": 2.73, "direct_absorption_at_589_nm_per_μm": 0.04, "efficiency_of_an_ideal_solar_cell_0.5_μm_thick_by_direct_absorption_percent": 14.7}, "structure": {"cell": {"a": 5.73, "c": 10.643}, "sites": [["Cd", "2a", 0, 0, 0], ["Cd", "2c", 0, 0.5, 0.25], ["Ge", "2b", 0, 0, 0.5], ["Si", "2d", 0, 0.5, 0.75], ["P", "8g", 0.2101, 0.256, 0.628]], "relaxed_in": "r²SCAN", "starting_structure": "a calculated one from the Open Quantum Materials Database"}, "ground_state": {"method": "r²SCAN", "program": "dft", "energy_above_hull_meV_per_atom": 0, "magnetic_order": "none"}, "notes_on_the_results": {"notes": ["Every transition is moved up by 0.39 eV, which makes the least direct gap 2.08 eV, as in HSE06. That is also its band gap.", "The transition across r²SCAN's least direct gap, at Γ, is forbidden or nearly so: its Kane energy 2|p|²/m is under 0.01 eV. The first transition at that point whose mean Kane energy is 1 eV or more lies 0.10 eV higher.", "Some polarisation reaches 1 per μm at 2.20 eV, and at 2.43 eV all of them do, a spread of 0.23 eV. By axis, it is first reached at 2.43 eV across c and 2.20 eV along c.", "Up to 9 eV, the mean ε₂, smoothed, has a peak of 17 at 4.3 eV.", "Light of 589 nm lies above the direct gap, so the index there is the real part of a complex one, which we haven't tested and which can change fast with the wavelength. The mean index rises by 0.6110 from 656 to 486 nm, for an Abbe number of 4.2, which doesn't count, since the crystal absorbs at or near those wavelengths.", "Sunlight (AM1.5G) offers 13.0 mA/cm² above the band gap of 2.08 eV, of which a film 500 nm thick on a mirror, with no reflection at its front, absorbs 9.1. With only the radiative loss of a perfect absorber with that gap, a film's efficiency would be 14.7%."]}, "run_times": {"this_property": ["HSE06 single point with band energies (8 atoms, 4×4×4 k-mesh, bands at 1 k-point): 32 s on 16 vCPUs (Intel Xeon).", "r²SCAN single point with independent-particle optics, 2 runs (8 atoms, 5×5×5 k-mesh): 10 s (1 k-point for the optics, 14 empty bands) and 1.8 min (34 empty bands) on 4 vCPUs (AMD EPYC).", "Together these used 16 vCPU-minutes."]}}